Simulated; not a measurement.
{"formula": "SmRu2Si2", "space_group": "I4/mmm", "property": "Mössbauer parameters", "of": {"nucleus": "99Ru"}, "method": {"name": "r²SCAN", "program": "our DFT code", "known_error": "In our tests its isomer shifts missed 11 measured ones by 0.06 mm/s on average, of a range of 1.9."}, "notes": ["The parameters are for atoms at rest. Velocities are for the γ ray of 89.4 keV. The coupling is eQVzz, for the excited level's tabulated quadrupole moment Q of +231 mb (Stone, IAEA, INDC(NDS)-0833, 2021).", "The isomer shift is against Ru metal, from the density at the nucleus by a straight line that is fitted to the measured shifts of 11 sites. Four of those are complex ions, which we calculated in salts of our own choice. We haven't compared this nucleus's calculated couplings with measured ones. Any hyperfine field from the 4f moments of Sm is left out.", "The remaining notes are on the crystal's structure and ground state.", "Sm is calculated as trivalent, with its 4f electrons held in the core, so their moment and levels are left out. Its PAW file is pslibrary's, regenerated with an added f projector that was set by agreement with VASP."], "structure": {"cell": {"a": 4.184, "c": 9.678}, "sites": [["Sm", "2a", 0, 0, 0], ["Ru", "4d", 0, 0.5, 0.25], ["Si", "4e", 0, 0, 0.3649]], "relaxed_in": "r²SCAN", "starting_structure": "a calculated one from the Materials Project"}, "values": {"sites": {"Ru": {"isomer_shift_mm_per_s": -0.29, "quadrupole_coupling_mm_per_s": 0.46, "Vzz_1e21_V_per_m2": 5.99, "asymmetry": 0, "Vzz_axis": "along c"}}}, "ground_state": {"method": "r²SCAN", "program": "our DFT code", "energy_above_hull_meV_per_atom": 0, "magnetic_order_without_4f_moments": "none"}, "notes_on_the_results": {"notes": ["By Löwdin's projections, Ru's d orbitals hold 7.55 electrons, and dxy + dx²−y² − (dxz + dyz)/2 − dz² is −0.17, with z along the axis of Vzz. These counts move charge from anions to cations, so they compare only between sites with like neighbours, and to about 0.03 electron. A positive imbalance makes Vzz more positive, but uneven p orbitals, which aren't counted, often outweigh it."]}, "run_times": {"this_property": ["Our DFT code, r²SCAN single point with electric field gradients, 2 runs (5 atoms): 12 s (2,025 k-points) and 19 s (4,800 k-points) on 4 vCPUs (AMD EPYC).", "Our DFT code, r²SCAN single point (5 atoms, 1,125 k-points): 9 s on 4 vCPUs (AMD EPYC).", "Together these used 2.7 vCPU-minutes."]}}